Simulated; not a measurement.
{"title": "I• breaking the Si–Si back bond of (*Si)₂(*SiI)SiI, on Si(100)-(2×1), with one I on each dimer atom", "sort": "a radical's attack on a back bond", "process": "chemical etching, by neutral molecules or atoms in a vacuum, with no ions, light or solvent", "equation": "(*Si)₂(*SiI)SiI + I(g) → Si49–I81–Si41, with the radical bridging the two atoms whose bond has parted, but nearer Si41 (2.53 Å) than Si49 (2.71 Å)", "notation": "A star marks an atom that is bound to the rest of the solid, a dot a dangling bond, and (g) one molecule or atom in the gas.", "surface": "Si(100)-(2×1), with one I on each dimer atom. It was made from the H-ended face, with I in place of each H.", "molecules": ["I, iodine atom"], "series": [{"series": "A radical breaks one of a surface atom's bonds (the surface: Si(100)-(2×1), with one I on each dimer atom; the site: 1; the bond: to *Si (a back bond); the atom's end groups: I; the atom's bonds to the solid: 3; the atom that the radical attacks: the reacting one)", "what_changes": "the etchant", "here": "I"}, {"series": "A radical breaks one of a surface atom's bonds (the etchant: I; the surface: Si(100)-(2×1), with one I on each dimer atom; the site: 1; the atom's end groups: I; the atom's bonds to the solid: 3; the atom that the radical attacks: the reacting one; the kind of bond: one to the solid)", "what_changes": "the bond", "here": "to *Si (a back bond)"}, {"series": "A radical breaks one of a surface atom's bonds (the etchant: I; the atom's end groups: I; the atom's bonds to the solid: 3; the atom that the radical attacks: the reacting one; the kind of bond: one to the solid)", "what_changes": "the surface and its site, and where an atom has unlike bonds the one that breaks", "here": "Si(100)-(2×1), with one I on each dimer atom; site 1; (*Si)₂(*SiI)SiI; bond to *Si (a back bond)"}, {"series": "A radical breaks one of a surface atom's bonds (the etchant: X; the surface: Si(100)-(2×1), with one X on each dimer atom; the site: 1; the bond: to *Si (a back bond); the atom's end groups: X; the atom's bonds to the solid: 3; the atom that the radical attacks: the reacting one)", "what_changes": "the halogen X", "here": "I"}], "method": {"slab": "The slab was cut from the bulk crystal, with 7 atomic layers and an H-capped back. The lowest 2 layers and their H are held. For this record DFT relaxed all but the 32 held atoms of the slab's 80 (Si₅₆H₁₆I₈), in a periodic cell of 10.87 by 10.87 Å at 90° (1.18 nm²) that is 27.5 Å high.", "dft": "Plane-wave PAW DFT, with a cutoff of 510 eV (around which the plane waves fade out), a 2×2 mesh of k-points shifted from Γ by 0.5 and 0.5 of a step, Gaussian smearing of 0.01 eV and a dipole correction. Each gas is one molecule in a box, at the same cutoff. Structures were converged on r²SCAN+rVV10's own forces, to 0.03 eV/Å unless a doubt says otherwise, by our optimiser, in which a learned potential only chooses the next point. Each energy is then a single point with a search for lower electronic states, magnetic ones included. The values in HSE06-D3(BJ), rev-vdW-DF2 and RPBE are such single points on r²SCAN+rVV10's structures, and not those methods' own minima or saddles. RPBE has no dispersion term, so can put a state that dispersion binds, as it does a large adsorbed molecule, far too high.", "search": "Paths were searched with the potential PET-MAD (PET-MAD-S 1.6, learned from r²SCAN without spin), with D3(BJ) added. From 2 choices of reacting atoms it relaxed 102 poses with the bonds half made, tried to climb from 8 of them to saddles, and drove the bonds from 10 other starts, and found 8 paths, repeats included. 2 of the lowest paths were then tried in DFT. The record gives one that runs downhill from the gas if there is one, and otherwise the lowest, preferring those without side reactions. Each saddle has a negative curvature in DFT, and was followed down on both sides. A lower path, or another reaction altogether, may exist. Any barrier between the gas and the path's start wasn't searched for in DFT. Beside those counts, a second search from 26 new starts, with another learned potential, offered DFT no further path. Paths that begin after some other reaction were refused. That was so for 6 of the first search's tries, so another reaction may come first. The lowest product was also sought by a second search, from new starts. Products with no other broken bond were also sought from every side of the bond. In a further try DFT led the etchant to the bond along 1 open line, which PET-MAD had helped to choose. On a line, one of the etchant's atoms was held near points 0.2 Å apart while the rest relaxed roughly, and was then let go. Saddles were sought freely from the humps of any line that ended as asked. Of 1 start, none gave the step's new bonds with no other change, and 1 took the etchant to another atom or bond.", "zero_point_terms": "They are harmonic, from the vibrations of 10 atoms at and around the reacting bonds, with all the others held.", "warnings": "The optimiser's points go through the program's interface for dynamics, which can warn of a trajectory's energy whenever the search jumps to an unrelated structure. A real change of electronic state at a given structure shows against its single point, and is then listed as a doubt."}, "known_errors": ["For five abstractions of H from silanes and germane by H or Br atoms in the gas, whose measured activation energies are 0.03 to 0.22 eV, r²SCAN+rVV10 and HSE06-D3(BJ) gave no barrier, and CCSD(T) on r²SCAN+rVV10's paths was 67% too low, so all missed our mark. The highest step of one atom's removal didn't predict the measured activation energies of eight whole etches of Si and SiO₂, and missed our mark. Three of those, all by halogens or their atoms, had a stage for which no path to a stable product was found, and the other five were off by 0.8 eV on average (about 80%).", "In a random 44 steps with a whole barrier, a harder search from another seed moved that by a mean 0.04 eV (3%), and lowered no highest saddle by over 0.05 eV, but in two it found only a barrier 0.3 or 0.5 eV (5 or 48%) higher. Of eight with a partial or stray path, it lowered one by 1.05 eV (75% of those barriers' mean). Of 11 with no barrier, it gave a saddle in one. ", "Energies are electronic ones, extrapolated to no smearing, with no zero-point, thermal or entropy terms and no spin–orbit coupling. They hold for this slab and coverage, and the slab's size wasn't varied for this case."], "doubts": ["Semilocal DFT spreads an unpaired electron too widely, which usually lowers a radical's barriers, and can remove them.", "Spin–orbit coupling is left out. It lowers a free halogen atom more than a bound one, so energies from the gas are too low, slightly for Cl and most for I.", "This face is ideally flat, whereas an etched wafer is rougher.", "Some of these results are doubtful; see the notes after them."], "reacting_bonds": {"mechanism_searched": "The radical binds to the reacting Si atom, and the bond parts. An attack on the bond's other atom is another step.", "site_and_mechanism": "directly", "bonds_to_form": ["Si49–I81"], "bonds_to_break": ["Si49–Si41"]}, "outcome": "Three saddles were found on the path. The etchant first binds elsewhere (Si46–I81), so the path starts from there.", "values": [{"quantity": "barrier, on a path where the etchant first binds elsewhere", "definition": "The energy of saddle 3 less that of the adsorbed complex. It's the path's largest rise from a minimum to a later saddle. The path itself starts 1.18 eV above the latter, and no barrier between those two was calculated. Another of the path's saddles or minima, which is less sure or has reacted further, would give 1.91 eV in RPBE.", "eV": {"r²SCAN+rVV10": 1.54, "HSE06-D3(BJ)": 1.3, "rev-vdW-DF2": 1.34, "RPBE": 1.81}, "agreement": "The slab's 3 methods with dispersion span 0.24 eV, or 16% of r²SCAN+rVV10's value.", "zero_point_term_to_add_eV": {"r²SCAN+rVV10": -0.01}}, {"quantity": "saddle's energy from the gas, on a path where the etchant first binds elsewhere", "definition": "The energy of saddle 3 less that of the reactants apart. It's negative where the saddle lies below the gas's level. Another of the path's saddles or minima, which is less sure or has reacted further, would give 1.65 eV in RPBE.", "eV": {"r²SCAN+rVV10": 0.99, "HSE06-D3(BJ)": 0.75, "rev-vdW-DF2": 0.71, "RPBE": 1.55}, "agreement": "The slab's 3 methods with dispersion agree on the sign, and span 0.28 eV, or 28% of r²SCAN+rVV10's value. RPBE, without dispersion, has the same sign as r²SCAN+rVV10.", "zero_point_term_to_add_eV": {"r²SCAN+rVV10": -0.01}}, {"quantity": "reverse barrier, on a path where the etchant first binds elsewhere", "definition": "The energy of saddle 2 less that of intermediate 2. It's the largest such rise on the way back from the path's end.", "eV": {"r²SCAN+rVV10": 0.12, "HSE06-D3(BJ)": 0.15, "rev-vdW-DF2": 0.09, "RPBE": 0.15}, "agreement": "The slab's 3 methods with dispersion span 0.06 eV, or 50% of r²SCAN+rVV10's value.", "zero_point_term_to_add_eV": {"r²SCAN+rVV10": -0.01}}, {"quantity": "largest rise, on a path where the etchant first binds elsewhere", "definition": "Each method's own largest rise from one state to a later one, between the reactants and the products, among the states that it calculated. In r²SCAN+rVV10 it's from the adsorbed complex to saddle 3.", "eV": {"r²SCAN+rVV10": 1.54, "HSE06-D3(BJ)": 1.3, "rev-vdW-DF2": 1.34, "RPBE": 1.91}, "agreement": "The slab's 3 methods with dispersion span 0.24 eV, or 16% of r²SCAN+rVV10's value.", "zero_point_term_to_add_eV": {"r²SCAN+rVV10": -0.01}}, {"quantity": "adsorption energy", "definition": "The energy of the adsorbed complex less that of the reactants apart. It's negative where the gas binds, before it reacts. Only places near the reacting sites were searched.", "eV": {"r²SCAN+rVV10": -0.55, "HSE06-D3(BJ)": -0.55, "rev-vdW-DF2": -0.63, "RPBE": -0.26}, "agreement": "The slab's 3 methods with dispersion agree on the sign, and span 0.08 eV, or 15% of r²SCAN+rVV10's value. RPBE, without dispersion, has the same sign as r²SCAN+rVV10.", "zero_point_term_to_add_eV": {"r²SCAN+rVV10": 0.01}}, {"quantity": "reaction energy, with further reactions", "definition": "The energy of the path's end less that of the reactants apart. It's negative where the step releases energy. The product is the minimum in which this path ends, and may not be the lowest. It isn't that of the equation as written, since other bonds have changed too (in the path's end, Si48–Si49 parted).", "eV": {"r²SCAN+rVV10": 0.98, "HSE06-D3(BJ)": 0.75, "rev-vdW-DF2": 0.68, "RPBE": 1.5}, "agreement": "The slab's 3 methods with dispersion agree on the sign, and span 0.30 eV, or 31% of r²SCAN+rVV10's value. RPBE, without dispersion, has the same sign as r²SCAN+rVV10.", "zero_point_term_to_add_eV": {"r²SCAN+rVV10": 0.0}}, {"quantity": "reaction energy to the lowest product found", "definition": "The step's energy, to the lowest product of a separate search over sites and conformers, which a learned potential proposed and DFT relaxed. No path to that product was calculated. This case's series take this value. Its route or site: directly. In it Si48 is bonded to Si36, Si33, Si56 and I73; Si49 is bonded to Si41, Si52, I73 and I81; I81 is bonded to Si49. The lowest product also has Si48–I73 formed, which its energy includes. Unlike in the equation, its radical doesn't bridge the parted bond.", "eV": {"r²SCAN+rVV10": 0.8, "HSE06-D3(BJ)": 0.54, "rev-vdW-DF2": 0.62, "RPBE": 1.68}, "agreement": "The slab's 3 methods with dispersion agree on the sign, and span 0.26 eV, or 32% of r²SCAN+rVV10's value. RPBE, without dispersion, has the same sign as r²SCAN+rVV10."}], "notes": ["HSE06-D3(BJ)'s values are less sure, since the program warned of saddle 3 and the path's end (dispersion reference change).", "rev-vdW-DF2's values are less sure, since the program warned of saddle 2 (changed spin, unconfirmed state).", "RPBE's values are less sure, since the program warned of saddle 1 and saddle 2 (changed spin)."], "states": {"about": "All of these are r²SCAN+rVV10's, unless a key names another method. An atom's number is its place in the cell, and a bonded neighbour is any atom within about 1.3 times the sum of the covalent radii, which at a saddle can be a mere contact. Energies count from the surface before the step, with any arriving gas far away. An imaginary wavenumber is from DFT's curvature along a direction that the optimiser's model gave, so its size is a lower limit. Bader's charges are left out where their basins were doubtful, and on a slab with covalent bonds between like atoms, where their signs can mislead. Löwdin's are on another scale, and are too positive by the electrons that their orbitals miss, as their mean shows. Atoms' moments are Hirshfeld's. A slab's gap and edges are those of the whole thin slab at its k-points, surface states and underside included, so they aren't the material's own. Those points omit Γ, so they can overstate even the slab's gap, and serve only to compare states. The dipole is the whole cell's, and is positive where its positive end is on top.", "in_order": [{"state": "the surface before the step", "is": "a minimum", "lengths_Å": {"Si49–Si41": 2.33}, "bonded_neighbours_Å": {"Si41": "Si49 2.33, Si37 2.35, Si34 2.37, Si50 2.38", "Si49": "Si48 2.33, Si41 2.33, Si52 2.41, I73 2.45"}, "loewdin_charges_e": {"Si41": 0.02, "Si49": 0.17, "mean of all atoms": 0.04}, "gap_eV": {"r²SCAN+rVV10": 1.4, "HSE06-D3(BJ)": 1.84}, "band_edges_from_the_vacuum_eV": {"r²SCAN+rVV10": {"highest_filled": -5.54, "lowest_empty": -4.14}, "HSE06-D3(BJ)": {"highest_filled": -5.84, "lowest_empty": -4.0}}, "dipole_e_Å": -0.29}, {"state": "the arriving gas", "is": "an atom of I", "bonded_neighbours_Å": {"I81": "none"}, "loewdin_charges_e": {"I81": 0.01, "mean of all atoms": 0.01}, "moments_muB": {"molecule": 1.0, "I81": 1.0}}, {"state": "the adsorbed complex", "is": "a minimum off the path, the lowest that was found with the gas whole, which may lie at another site", "energy_eV": -0.55, "lengths_Å": {"I81–I80": 3.15, "I81–I77": 3.8}, "bonded_neighbours_Å": {"I77": "Si53 2.45", "I80": "Si56 2.52, I81 3.15", "I81": "I80 3.15"}, "loewdin_charges_e": {"I77": -0.03, "I80": 0.13, "I81": -0.2, "mean of all atoms": 0.04}, "moments_muB": {"cell": 1.0, "I81": 0.62, "I80": 0.21}, "gap_eV": {"r²SCAN+rVV10": 0.51, "HSE06-D3(BJ)": 0.99}, "dipole_e_Å": -0.6, "other_bonds_since_the_reactants": "I80–I81 formed"}, {"state": "the path's start", "is": "a minimum", "energy_eV": 0.63, "lengths_Å": {"Si49–I81": 3.91, "Si49–Si41": 2.37}, "other_bonds_since_the_reactants": "Si41–I81, Si46–I81 and I74–I81 formed"}, {"state": "saddle 1", "is": "a saddle", "energy_eV": 0.69, "lengths_Å": {"Si49–I81": 3.48, "Si49–Si41": 2.38}, "angles_deg": {"Si41–Si49–I81": 53}, "imaginary_wavenumber_per_cm": 162, "bonded_neighbours_Å": {"Si41": "Si50 2.37, Si49 2.38, Si34 2.42, Si37 2.46, I81 2.81", "Si49": "Si41 2.38, Si52 2.38, Si48 2.39, I73 2.48", "I81": "Si41 2.81, Si46 2.82"}, "loewdin_charges_e": {"Si41": 0.04, "Si49": 0.16, "I81": 0.04, "mean of all atoms": 0.04}, "moments_muB": {"cell": 1.0, "I81": 0.28}, "gap_eV": {"r²SCAN+rVV10": 0.07, "HSE06-D3(BJ)": 0.3}, "dipole_e_Å": -0.24, "other_bonds_since_the_reactants": "Si46–I81 formed"}, {"state": "intermediate 1", "is": "a minimum", "energy_eV": 0.63, "lengths_Å": {"Si49–I81": 3.18, "Si49–Si41": 2.42}, "other_bonds_since_the_reactants": "Si41–I81, Si46–I81 and I78–I81 formed"}, {"state": "saddle 2", "is": "a saddle", "energy_eV": 0.94, "lengths_Å": {"Si49–I81": 2.54, "Si49–Si41": 3.58}, "angles_deg": {"Si41–Si49–I81": 47}, "imaginary_wavenumber_per_cm": 101, "bonded_neighbours_Å": {"Si41": "Si34 2.33, Si37 2.34, Si50 2.35, I81 2.63", "Si49": "Si52 2.37, Si48 2.44, I81 2.54, I73 2.55", "I81": "Si49 2.54, Si41 2.63"}, "loewdin_charges_e": {"Si41": 0.05, "Si49": 0.21, "I81": 0.26, "mean of all atoms": 0.04}, "moments_muB": {"cell": 1.0, "Si41": 0.12, "Si49": 0.11}, "gap_eV": {"r²SCAN+rVV10": 0.2, "HSE06-D3(BJ)": 0.38}, "dipole_e_Å": -0.26}, {"state": "intermediate 2", "is": "a minimum", "energy_eV": 0.82, "lengths_Å": {"Si49–I81": 2.65, "Si49–Si41": 3.95}, "bonded_neighbours_Å": {"Si41": "Si34 2.33, Si50 2.34, Si37 2.35, I81 2.52", "Si49": "Si52 2.35, Si48 2.48, I73 2.58, I81 2.65", "I81": "Si41 2.52, Si49 2.65"}, "loewdin_charges_e": {"Si41": 0.1, "Si49": 0.15, "I81": 0.27, "mean of all atoms": 0.04}, "moments_muB": {"cell": 1.0, "Si49": 0.24, "I73": 0.16, "Si48": 0.15}, "gap_eV": {"r²SCAN+rVV10": 0.48, "HSE06-D3(BJ)": 0.72}, "dipole_e_Å": -0.36, "other_bonds_since_the_reactants": "Si41–I81 formed"}, {"state": "saddle 3", "is": "a saddle", "energy_eV": 0.99, "lengths_Å": {"Si49–I81": 2.69, "Si49–Si41": 4.35}, "angles_deg": {"Si41–Si49–I81": 32}, "imaginary_wavenumber_per_cm": 38, "bonded_neighbours_Å": {"Si41": "Si37 2.33, Si34 2.34, Si50 2.34, I81 2.52", "Si49": "Si52 2.38, I73 2.53, I81 2.69", "I81": "Si41 2.52, Si49 2.69"}, "loewdin_charges_e": {"Si41": 0.11, "Si49": 0.06, "I81": 0.29, "mean of all atoms": 0.04}, "moments_muB": {"cell": 1.0, "Si48": 0.39}, "gap_eV": {"r²SCAN+rVV10": 0.63, "HSE06-D3(BJ)": 0.91}, "dipole_e_Å": -0.37, "other_bonds_since_the_reactants": "Si48–Si49 parted"}, {"state": "the path's end", "is": "a minimum", "energy_eV": 0.98, "lengths_Å": {"Si49–I81": 2.71, "Si49–Si41": 4.54}, "bonded_neighbours_Å": {"Si41": "Si37 2.33, Si50 2.34, Si34 2.34, I81 2.53", "Si49": "Si52 2.39, I73 2.51, I81 2.71", "I81": "Si41 2.53, Si49 2.71, Si48 3.12"}, "loewdin_charges_e": {"Si41": 0.11, "Si49": 0.05, "I81": 0.29, "mean of all atoms": 0.04}, "moments_muB": {"cell": 1.0, "Si48": 0.39, "I81": 0.12}, "gap_eV": {"r²SCAN+rVV10": 0.58, "HSE06-D3(BJ)": 0.86}, "dipole_e_Å": -0.36, "other_bonds_since_the_reactants": "Si41–I81 and Si48–I81 formed, and Si48–Si49 parted"}]}, "structures": {"about": "Positions in Å of the reacting groups and the atoms that hold them, with the vacuum along +z. The minima and saddles are r²SCAN+rVV10's. The slab is periodic in its plane, so two bonded atoms may be printed a cell apart.", "the path's start": "Si34 2.72 8.17 12.50; Si37 5.42 5.45 12.26; Si41 4.15 6.76 13.81; Si46 1.33 9.58 13.90; Si48 1.49 4.09 13.63; Si49 3.29 4.88 14.97; Si50 6.02 7.65 14.94; Si52 4.96 3.16 14.83; I73 3.03 5.18 17.40; I74 5.85 8.47 17.32; I81 2.99 8.66 15.90", "saddle 1": "Si34 2.71 8.15 12.50; Si37 5.42 5.47 12.27; Si41 4.11 6.76 13.90; Si46 1.31 9.54 13.90; Si48 1.49 4.05 13.67; Si49 3.34 4.79 14.99; Si50 6.02 7.68 14.97; Si52 4.99 3.09 14.81; I73 3.20 4.97 17.46; I74 5.85 8.57 17.27; I81 2.65 8.08 15.90", "saddle 2": "Si34 2.72 8.24 12.40; Si37 5.39 5.42 12.27; Si41 4.21 6.92 13.62; Si46 1.29 9.58 13.76; Si48 1.49 3.96 13.71; Si49 3.00 4.20 15.61; Si50 6.00 7.78 14.87; Si52 5.00 3.13 14.93; I73 2.94 3.97 18.14; I74 5.46 8.70 17.08; I81 2.69 6.72 15.76", "saddle 3": "Si34 2.72 8.25 12.39; Si37 5.41 5.39 12.24; Si41 4.27 6.95 13.56; Si46 1.34 9.59 13.77; Si48 1.36 3.91 13.59; Si49 3.07 3.67 16.16; Si50 6.01 7.75 14.89; Si52 5.07 3.09 15.00; I73 3.70 4.26 18.53; I74 5.22 8.47 17.09; I81 2.71 6.22 15.39", "the path's end": "Si34 2.72 8.24 12.39; Si37 5.43 5.38 12.23; Si41 4.27 6.92 13.54; Si46 1.35 9.60 13.77; Si48 1.29 3.89 13.52; Si49 3.16 3.54 16.36; Si50 5.99 7.73 14.89; Si52 5.09 3.07 15.04; I73 3.91 4.29 18.64; I74 5.13 8.40 17.08; I81 2.72 6.00 15.32"}, "notes_on_the_results": {"doubts": ["The layer is crowded, with a I of the reacting atom 3.75 Å from another atom's, and the energies include that strain or its relief.", "The path's start lies 1.18 eV above the adsorbed complex. No path up to it was converged, so a higher saddle may lie there.", "By the path's end, Si48–Si49 parted too. The equation doesn't show that, and the energies include it.", "At saddle 3 none of the step's own bonds is clearly forming or breaking: each is either well beyond a bond's length or little changed by the unstable mode, in which Si49 moves most. So it's either a very loose saddle or that of another motion on the way, such as a group's turning. Values that rest on it are this path's, and a better path may lie lower.", "DFT also followed a path whose top lies 0.20 eV lower. It was passed over for a side reaction or for its product, so there may be an easier way.", "The program warned of the electronic state or energy of saddle 2 (changed spin)."]}, "run_times": ["r²SCAN+rVV10 relaxation, with the learned potential PET-MAD choosing the steps, 8 runs (80 to 81 atoms): 39 to 1,537 s each on 16 vCPUs (AMD EPYC, Intel Xeon, Intel Xeon 6975P-C).", "r²SCAN+rVV10 single point, with a search for lower electronic states, 15 runs (80 to 81 atoms): 71 to 858 s each on 16 vCPUs (AMD EPYC, AMD EPYC 9755, Intel Xeon, Intel Xeon 6975P-C).", "search for the step's paths with the learned potential PET-MAD and D3(BJ) (81 atoms): 1,458 s on 16 vCPUs (AMD EPYC).", "starts for a second search with the learned potential PET-MAD and D3(BJ) (81 atoms): 146 s on 8 vCPUs (Intel Xeon).", "searches for saddles and their ends with a learned potential, and not DFT (81 atoms): 123 s on one shared H100.", "r²SCAN+rVV10 relaxation of a molecule in the DFT code, with the learned potential PET-MAD choosing the steps (1 atoms): 49 s on 8 vCPUs (AMD EPYC).", "r²SCAN+rVV10 single point of a molecule in the DFT code, with a search for lower electronic states (1 atoms): 74 s on 8 vCPUs (AMD EPYC).", "r²SCAN+rVV10 search for saddles and their ends in the DFT code, with the learned potential PET-MAD choosing the steps (81 atoms): 12,108 s on 16 vCPUs (Intel Xeon).", "search for the lowest product with the learned potential PET-MAD and D3(BJ) (81 atoms): 186 s on 16 vCPUs (Intel Xeon).", "first guesses at the step's saddles with the learned potential PET-MAD and D3(BJ) (81 atoms): 197 s on 16 vCPUs (Intel Xeon).", "relaxations with a learned potential, and not DFT (81 atoms): 49 s on one shared H100.", "checks of the proposed structures with the learned potential PET-MAD and D3(BJ) (81 atoms): 19 s on 8 vCPUs (AMD EPYC).", "rev-vdW-DF2 single point, with a search for lower electronic states, 3 runs (80 to 81 atoms): 39 to 137 s each on 16 vCPUs (AMD EPYC, Intel Xeon).", "RPBE single point, with a search for lower electronic states, 3 runs (80 to 81 atoms): 28 to 208 s each on 16 vCPUs (AMD EPYC, Intel Xeon).", "HSE06-D3(BJ) single point, with a search for lower electronic states, 3 runs (80 to 81 atoms): 15 to 22 s each on one H100.", "rev-vdW-DF2 single point of a molecule in the DFT code, with a search for lower electronic states (1 atoms): 57 s on 8 vCPUs (AMD EPYC).", "RPBE single point of a molecule in the DFT code, with a search for lower electronic states (1 atoms): 26 s on 8 vCPUs (AMD EPYC).", "HSE06-D3(BJ) single point of a molecule in the DFT code, with a search for lower electronic states (1 atoms): 38 s on 8 vCPUs (AMD EPYC).", "rev-vdW-DF2 single points on 5 structures in the DFT code, with a search for lower electronic states (81 atoms): 985 s on 16 vCPUs (Intel Xeon).", "RPBE single points on 5 structures in the DFT code, with a search for lower electronic states (81 atoms): 1,088 s on 16 vCPUs (Intel Xeon).", "HSE06-D3(BJ) single points on 5 structures in the DFT code, with a search for lower electronic states (81 atoms): 119 s on one H100.", "r²SCAN+rVV10 force constants by finite differences in the DFT code, 7 runs (80 to 81 atoms): 856 to 2,501 s each on 16 vCPUs (AMD EPYC 9755, Intel Xeon 6975P-C).", "r²SCAN+rVV10 force constants by finite differences in the DFT code (1 atoms): 93 s on 8 vCPUs (AMD EPYC).", "search for open lines to the bond with the learned potential PET-MAD and D3(BJ) (81 atoms): 114 s on 16 vCPUs (AMD EPYC).", "r²SCAN+rVV10 search for a direct attack in the DFT code, with the learned potential PET-MAD choosing the steps (81 atoms): 1,978 s on 16 vCPUs (Intel Xeon).", "search for an intact product with the learned potential PET-MAD and D3(BJ) (81 atoms): 193 s on 16 vCPUs (Intel Xeon)."]}